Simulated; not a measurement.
{"formula": "LuFe4Ge2", "space_group": "P4_2/mnm", "property": "plasma frequency and Fermi velocity", "method": {"name": "r²SCAN", "program": "The DFT code and BoltzTraP2 26.3.1", "known_error": "In our tests on 28 metals, its plasma frequencies missed the measured ones by 13% in the median and were mostly too high, most of all in the magnets Fe and FeSn, at 1.7 and 2.6 times the measured."}, "notes": ["BoltzTraP2 interpolated the bands from 1665 irreducible k-points. The sums over the Fermi surface are at 300 K, without spin–orbit coupling. The plasma frequency is Drude's, unscreened. All electrons are taken to have one mean free path λ, which isn't calculated. Correlations that make electrons heavier are left out.", "These are the figures of the magnetic order that is given, and can change much with that order.", "The remaining notes are on the crystal's structure and ground state.", "r²SCAN puts the magnetic metals Cr, Fe and Co too low in energy beside many of their compounds, so one that has been made can seem unstable, most of all where that element is among its competing phases.", "r²SCAN can give a metal moments that are too large, or that the real one lacks, and can choose the wrong order."], "caution": "The crystal's structure or ground state is in some doubt; see the notes after the results.", "values": {"plasma_frequency_eV": 3.41, "rms_fermi_velocity_1e5_m_per_s": 3.67, "resistivity_times_mean_free_path_1e-16_ohm_m2": 18.3, "lowest_plasma_frequency_eV": 3.13, "highest_plasma_frequency_eV": 3.92, "resistivity_times_mean_free_path_along_best_axis_1e-16_ohm_m2": 15.4, "resistivity_times_mean_free_path_along_worst_axis_1e-16_ohm_m2": 20.2, "spin_polarisation_of_current_percent": 44}, "structure": {"cell": {"a": 7.677, "c": 3.519}, "sites": [["Lu", "2a", 0, 0, 0], ["Fe", "8i", 0.1536, 0.5777, 0], ["Ge", "4f", 0.2852, 0.2852, 0]], "relaxed_in": "r²SCAN", "starting_structure": "a calculated one from the Materials Project"}, "ground_state": {"method": "r²SCAN", "program": "dft", "energy_above_hull_meV_per_atom": 58, "magnetic_order": "ferromagnetic"}, "notes_on_the_results": {"notes": ["The plasma frequency is 3.13 eV in the ab plane and 3.92 along c, with a root mean square of 3.41.", "The resistivity times λ is 20.2 × 10⁻¹⁶ Ω m² in the ab plane and 15.4 along c, with a harmonic mean of 18.3.", "The mean plasma frequency is 2.89 eV for the majority spin and 1.81 eV for the minority spin, which add in squares. In these sums the two spins have 0.17 and 0.32 states per eV and atom, with root-mean-square velocities of 5.29 and 2.40 × 10⁵ m/s. With one relaxation time, the current's spin polarisation is 44%, in favour of the majority spin.", "The remaining notes are on the crystal's structure and ground state.", "Another structure of this formula, one from the Materials Project in space group Pnnm, lies 30 meV per atom below the crystal."]}, "run_times": {"this_property": ["r²SCAN single point with band energies, 16 runs (14 atoms, 448 k-points, spin-polarised): from 21 s (bands at 48 k-points) to 60 s (bands at 320 k-points) on 16 vCPUs (AMD EPYC), summing to 11 min.", "BoltzTraP2, band interpolation and Boltzmann transport, 5 runs (14 atoms, 17 bands): from 9 s (48 irreducible k-points) to 28 s (1,665 irreducible k-points) on 4 vCPUs (AMD EPYC), summing to 72 s.", "Together these used 3.1 vCPU-hours."]}}